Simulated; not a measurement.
{"step": "Si2H6* → 2 SiH3*", "covered_by": "O*, 9 in the cell, or 7.3 a nm²", "face": "tetragonal MoSi₂(112)", "about": "Part of a network of reactions for the thermal atomic layer deposition of MoSi2 on itself. The slab was cut from the crystal at rev-vdW-DF2's lattice (a = 3.215, c = 7.867 Å), and is 8.3 Å thick, with its lowest 57% of atoms held and Si outermost. In rev-vdW-DF2 it had the lowest surface energy of 19 endings of 9 low-index faces that aren't polar, each in its smallest cell, at chemical potentials midway between those of the film's equilibria with its two neighbouring solids. In rev-vdW-DF2's tests of this slab with Cl, CO and an adatom, a finer k-mesh than the energies' moved an energy of adsorption by up to 0.02 eV (1.8%), a wider cell (where the site was the same) by 0.03 eV (2.3%), and more held layers by 0.09 eV (7.4%), where the percentages are of those energies' mean size. Its outer atoms shift off their symmetric places, in patterns that lie within 0.02 eV a cell of one another. The film is taken to be this form of the crystal, though it may grow in another, or be amorphous.", "method": "Plane-wave PAW DFT in our DFT code. rev-vdW-DF2 made the structures and vibrations, from starts that learned potentials proposed, and r²SCAN+rVV10, optB88-vdW and RPBE are single points on those structures. optB88-vdW is close kin to rev-vdW-DF2, so their agreement shows little. RPBE has no dispersion, so it binds large fragments too weakly, to the slab and to each other. A star marks what is adsorbed. Energies are electronic, with no zero-point energy unless they say so. PET-MAD ran with D3 dispersion. The slab is Mo24Si60, with its lowest 48 atoms held, in a cell of 1.24 nm² by 25 Å, with a dipole correction. Its k-mesh is 2×2 shifted for structures and 3×3 for energies, which are extrapolated from a Gaussian smearing of 0.2 eV. Each energy had a search for lower electronic states. rev-vdW-DF2's also tested for a magnet, and the other methods have spin only where it found one. In a bond or a structure the slab's atoms are marked (s) and the layer's (l), and z is from the slab's highest atom under the layer alone. Atoms count as bonded within 1.22 times the sum of their covalent radii plus 0.1 Å, and hollows of different stacking aren't told apart. Wavenumbers are with the slab held still, so by the reduced mass the stretch of a bond to one of its atoms is too low, by up to about half where that atom is much the lighter. The layer is held still too, so the stretch of a heavy atom's bond to one of its light atoms can be several times too low. The layer's copies are spectators, and whatever the equation names is added to them. Every structure has that same count, which stay whole on the slab but are arranged anew, and its energy is taken against the layer alone, as its own search arranged it, which needn't be the lowest way. What is added can squeeze the spectators into the rest of a small cell, which can cost more than on a wide face at this coverage. Only a metal atom that is added, bare or in a complex, may bond to spectators, and not if one of its ligands is their like. Any other bond to one counts as another species, and so as another step. Whether such a layer would form, or last at a process's temperature, isn't tested here. Each reactant and product is at its lowest found, in a cell of its own with the whole layer. But Si2H6* was sought by landing the free molecule, so a lower form may lie behind a barrier. A path may pass through such a form, and the values still count from the given one.", "the_layer_alone_in_rev-vdW-DF2": {"copies_by_their_bonds": {"O to 1 Mo and 2 Si": 5, "O to 2 Si": 4}, "it_rebuilds_the_face": "It moves atoms of the slab by up to about 1.4 Å."}, "search": "The learned potential PET-MAD began 18 scans and 40 guesses with the bonds half made, tried tops in 80 further arrangements of the spectators, and refined the lowest. DFT tried 2 of its lowest paths, and a lower one may exist. Moves between sites, of the spectators too, are taken to be faster than the step.", "known_errors": ["Against 15 barriers of small molecules on Ru, Rh, Ir and NiAl, derived from measurements (three are those of functionals that match molecular beams, one of them RPBE), the mean absolute error was 0.41 eV (46% of the mean size) in rev-vdW-DF2, 0.50 (55%) in r²SCAN+rVV10, 0.35 (39%) in optB88-vdW and 0.16 (18%) in RPBE. On average rev-vdW-DF2 put the 7 from the gas 0.56 eV (77%) too low, the 5 splittings on the surface 0.29 eV (31%) too low and the 3 recombinations 0.28 eV (22%) too high. In rev-vdW-DF2, 29 differences between them of over 0.2 eV (0.87 on average) were 58% off, and 86% had the right sign. So rev-vdW-DF2 missed our pass mark (0.2 eV and 25%, with differences under 50% off and 85% right in sign). RPBE met it. Trends between faces are barely tested. No measured case had a halogen, a precursor or a large ligand, or was on Mo or a silicide.", "That check is of clean faces. Among spectators only two values were checked, water's binding among O on Ru and CO's barrier to burning among O on Rh (with 0.44 of a layer, against the measured 0.5), and the mean absolute error was 0.18 eV (20% of the mean size) in rev-vdW-DF2, 0.33 (37%) in r²SCAN+rVV10, 0.18 (21%) in optB88-vdW and 0.27 (30%) in RPBE. These are too few for a pass.", "A lower arrangement may exist. A fragment that is no step's reactant has seldom had such a start.", "Of 161 random states and tops on covered faces, a search twice as long from another seed found one lower by over 0.1 eV for 29 (18%), by 1.12 eV at most, and only a higher one for 25. It found one for 1 of the 2 that had none.", "In 14 random cases with no spin in the narrower cells, VASP's r²SCAN+rVV10 gave the saddles' heights over their two ends within 0.008 eV of this program's on average (1.0% of their mean size), and 0.04 eV at worst."], "outcome": "The top is a saddle that was converged on DFT's forces, with a negative curvature along its mode. DFT relaxations from its two sides gave the structures before and after it. Those could stop at 0.05 eV/Å, so either may be a shelf and no true minimum. It's the highest point of a path of several stages, not all of which DFT followed. The reactants are still whole on both sides of this saddle, so it only changes how they're bound. ", "top_above_the_reactants_eV": {"covered": {"rev-vdW-DF2": 0.48, "r²SCAN+rVV10": 0.49, "optB88-vdW": 0.55, "RPBE": 0.62, "range": "0.14 eV, 26% of their mean size (0.07 eV without RPBE)"}, "clean": {"rev-vdW-DF2": 0.57, "r²SCAN+rVV10": 0.52, "optB88-vdW": 0.67, "RPBE": 0.73}}, "top_above_the_free_molecule_eV": {"covered": {"rev-vdW-DF2": -0.04, "r²SCAN+rVV10": -0.02, "optB88-vdW": -0.05, "RPBE": 0.77, "range": "0.82 eV, 373% of their mean size (0.03 eV without RPBE)", "signs": "differ, but only by RPBE's"}, "clean": {"rev-vdW-DF2": 0.18, "r²SCAN+rVV10": 0.14, "optB88-vdW": 0.2, "RPBE": 0.94}}, "top_above_the_products_eV": {"covered": {"r²SCAN+rVV10": 2.16, "optB88-vdW": 2.21, "RPBE": 2.26}, "clean": {"rev-vdW-DF2": 1.86, "r²SCAN+rVV10": 1.97, "optB88-vdW": 1.94}}, "reaction_energy_eV": {"covered": {"r²SCAN+rVV10": -1.67, "optB88-vdW": -1.66, "RPBE": -1.64, "signs": "agree"}, "clean": {"rev-vdW-DF2": -1.29, "r²SCAN+rVV10": -1.45, "optB88-vdW": -1.28, "RPBE": -1.35}}, "rise_of_the_top_from_the_clean_face_eV": {"rev-vdW-DF2": -0.22, "r²SCAN+rVV10": -0.17, "optB88-vdW": -0.25, "RPBE": -0.17, "range": "0.08 eV, 40% of their mean size (0.08 eV without RPBE)", "signs": "agree"}, "rates": {"about": "By transition-state theory, at kT/h over the highest in free energy of the top and the two sides, with no tunnelling, diffusion or count of equivalent paths. Where two fragments meet, a constant is per site, and is to be multiplied by both coverages. The adsorbate's atoms vibrate harmonically on a rigid slab, with imaginary modes and those under 50 cm⁻¹ raised to that, which understates the entropy of what is loosely bound. They leave out the layer's own vibrations and the entropy of its arrangements.", "°C": [200, 300, 400], "forward": {"rev-vdW-DF2_zero_point_change_to_the_top_eV": 0.0, "rev-vdW-DF2_prefactor_over_the_top_at_300_°C_per_s": "7.7e+11", "log10_rate_constant_per_s": {"rev-vdW-DF2": [6.8, 7.7, 8.3], "r²SCAN+rVV10": [6.6, 7.6, 8.2], "optB88-vdW": [6.0, 7.1, 7.8], "RPBE": [5.2, 6.4, 7.2], "range": [1.3, 1.1], "range_without_RPBE": [0.8, 0.6, 0.5]}}, "backward": {"rev-vdW-DF2_zero_point_change_to_the_top_eV": -0.01, "rev-vdW-DF2_prefactor_over_the_top_at_300_°C_per_s": "3.1e+11", "log10_rate_constant_per_s": {"rev-vdW-DF2": [-10.6, -6.7, -4.0], "r²SCAN+rVV10": [-11.4, -7.5, -4.6], "optB88-vdW": [-12.0, -7.9, -5.0], "RPBE": [-12.6, -8.4, -5.4], "range": [2.0, 1.7, 1.4], "range_without_RPBE": [1.4, 1.2, 1.0]}}, "from_the_gas": {"about": "Of an ideal gas that is trapped at every collision, and then either leaves or takes this step, on 15 sites a nm². It assumes a free way to where the path begins, which may be a ready hole in the layer, so the real chance may be orders of magnitude lower.", "collisions_per_site_and_s_at_10_Pa": [10000.0, 9300.0, 8600.0], "log10_chance_per_collision_if_the_way_in_is_free": {"rev-vdW-DF2": [-3.6, -3.5, -3.4], "r²SCAN+rVV10": [-3.8, -3.7, -3.6], "optB88-vdW": [-3.6, -3.5, -3.4], "RPBE": [-12.3, -10.7, -9.6], "range": [8.7, 7.2, 6.2], "range_without_RPBE": [0.2, 0.2, 0.2]}}}, "in_rev-vdW-DF2": {"apart": {"Si2H6*": "no bond to the slab", "SiH3*": "Si to 1 Si"}, "along_the_path": {"before": {"eV_against_the_top_on_the_structures_mesh": -0.45, "parting_Si1–Si5_Å": 2.35, "bonded": "no bond to the slab"}, "top": {"eV_against_the_top_on_the_structures_mesh": 0.0, "parting_Si1–Si5_Å": 2.55, "bonded": "Si to 1 Si (×2)"}, "after": {"eV_against_the_top_on_the_structures_mesh": -0.38, "parting_Si1–Si5_Å": 3.06, "bonded": "Si to 1 Si (×2)"}}, "at_the_top": {"bonds_to_the_slab_Å": {"Si1–Si(s)": [2.86], "Si5–Si(s)": [2.62]}, "own_bonds_Å": {"Si1–H2": 1.48, "Si1–H3": 1.5, "Si1–H4": 1.49, "Si1–Si5": 2.55, "Si5–H6": 1.51, "Si5–H7": 1.49, "Si5–H8": 1.5}, "bader_charge_e": 0.14, "bader_charges_e": {"Si1": 1.98, "H2": -0.63, "H3": -0.62, "H4": -0.64, "Si5": 1.91, "H6": -0.62, "H7": -0.63, "H8": -0.62}, "work_function_eV": {"the_layer_alone": 5.32, "with_it": 4.97}, "wavenumbers_cm-1": "135i 62 70 81 138 202 266 293 420 470 509 522 789 818 850 881 904 927 2005 2094 2124 2166 2175 2215", "to_the_nearest_spectators_Å": ["H2–O(l) 2.52", "Si1–O(l) 3.92", "Si5–O(l) 3.93"], "structure_Å": "Si1 0.00 0.00 2.04; H2 -1.11 0.87 1.57; H3 0.37 0.45 3.42; H4 -0.34 -1.45 2.02; Si5 2.52 0.18 1.69; H6 3.68 -0.18 0.81; H7 2.66 1.57 2.20; H8 2.54 -0.81 2.82; Si(s) 1.18 0.21 -0.56; O(l) -2.18 2.24 -0.25; O(l) -0.35 3.77 1.02; O(l) 2.25 3.67 -0.11"}}, "notes": ["In RPBE the reactant lies above the free molecule at this structure, so barriers and rates from that state mean little there."], "doubts": ["The barrier to getting through the layer from the gas has no estimate here, and may be what limits this step."], "notes_on_the_results": {"doubts": ["Si2H6*, with the layer, moves an atom of the slab by about 1.49 Å, so it doesn't simply lie on the face as that was cut.", "SiH3*, with the layer, moves an atom of the slab by about 1.39 Å, so it doesn't simply lie on the face as that was cut.", "The top, with the layer, moves an atom of the slab by about 1.5 Å, so it doesn't simply lie on the face as that was cut.", "The top is taken against the reactant's rearranged layer too."]}, "run_times": ["a search for a fragment's layers with the learned potential PET-MAD (105 atoms): 2,355 s on 16 vCPUs (AMD EPYC).", "anneals by molecular dynamics, and relaxations with a learned potential, and not DFT (93 atoms): 99 s on one shared H100.", "relaxations with a learned potential, and not DFT (93 atoms): 1 s on one shared H100.", "rev-vdW-DF2 relaxation of a slab in our DFT code, 5 runs (93 atoms): 50 to 69 s each on 16 vCPUs (AMD EPYC).", "rev-vdW-DF2 single point on a slab in our DFT code, with a search for lower electronic states, 5 runs (93 to 101 atoms): 22 to 417 s each on 16 vCPUs (AMD EPYC, Intel Xeon).", "a search for a fragment's poses with the learned potential PET-MAD (92 atoms): 175 s on 16 vCPUs (AMD EPYC).", "a search for a step's saddles with the learned potential PET-MAD, 2 runs (92 to 101 atoms): 747 to 2,533 s each on 16 vCPUs (AMD EPYC, Intel Xeon).", "a search for a fragment's poses among spectators with the learned potential PET-MAD (101 atoms): 416 s on 16 vCPUs (AMD EPYC).", "rev-vdW-DF2 search for a saddle and its ends in our DFT code, with the learned potential PET-MAD choosing the steps (101 atoms): 1,598 s on 16 vCPUs (Intel Xeon).", "r²SCAN+rVV10 single point on a slab in our DFT code, with a search for lower electronic states, 3 runs (93 to 101 atoms): 133 to 153 s each on 16 vCPUs (AMD EPYC).", "optB88-vdW single point on a slab in our DFT code, with a search for lower electronic states, 3 runs (93 to 101 atoms): 36 to 57 s each on 16 vCPUs (AMD EPYC, Intel Xeon).", "RPBE single point on a slab in our DFT code, with a search for lower electronic states, 3 runs (93 to 101 atoms): 26 to 83 s each on 16 vCPUs (AMD EPYC, Intel Xeon).", "rev-vdW-DF2 force constants of an adsorbate by finite differences in our DFT code, 2 runs (101 atoms): 271 to 360 s each on 16 vCPUs (AMD EPYC, Intel Xeon)."]}